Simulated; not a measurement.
{"formula": "Sc3MgNi", "space_group": "P2_1/m", "property": "plasma frequency and Fermi velocity", "method": {"name": "r²SCAN", "program": "The DFT code and BoltzTraP2 26.3.1", "known_error": "In our tests on 28 metals, its plasma frequencies missed the measured ones by 13% in the median and were mostly too high, most of all in the magnets Fe and FeSn, at 1.7 and 2.6 times the measured."}, "notes": ["BoltzTraP2 interpolated the bands from 368 irreducible k-points. The sums over the Fermi surface are at 300 K, without spin–orbit coupling. The plasma frequency is Drude's, unscreened. All electrons are taken to have one mean free path λ, which isn't calculated. Correlations that make electrons heavier are left out.", "These are the figures of the magnetic order that is given, and can change much with that order.", "The remaining notes are on the crystal's structure and ground state.", "r²SCAN can give a metal moments that are too large, or that the real one lacks, and can choose the wrong order."], "values": {"plasma_frequency_eV": 1.79, "rms_fermi_velocity_1e5_m_per_s": 2.0, "resistivity_times_mean_free_path_1e-16_ohm_m2": 35.0, "lowest_plasma_frequency_eV": 1.34, "highest_plasma_frequency_eV": 1.98, "resistivity_times_mean_free_path_along_best_axis_1e-16_ohm_m2": 29.6, "resistivity_times_mean_free_path_along_worst_axis_1e-16_ohm_m2": 53.2}, "structure": {"cell": {"a": 8.112, "b": 3.453, "c": 8.549, "beta": 115.01}, "sites": [["Sc", "2e", 0.0152, 0.25, 0.1728], ["Sc", "2e", 0.6388, 0.25, 0.7739], ["Sc", "2e", 0.7871, 0.25, 0.4577], ["Mg", "2e", 0.3239, 0.25, 0.896], ["Ni", "2e", 0.3765, 0.25, 0.4424]], "relaxed_in": "r²SCAN", "starting_structure": "a calculated one from the Alexandria database"}, "ground_state": {"method": "r²SCAN", "program": "dft", "energy_above_hull_meV_per_atom": 84, "magnetic_order": "antiferromagnetic"}, "notes_on_the_results": {"notes": ["The plasma frequency is 1.98 eV along b, 1.96 at 2° from the normal to the ab plane and 1.34 at 2° from a, with a root mean square of 1.79. On their own k-mesh, these sums have 0.66 states per eV and atom at the Fermi level.", "The resistivity times λ is 29.6 × 10⁻¹⁶ Ω m² along b, 30.3 normal to the ab plane and 53.2 along a, with a harmonic mean of 35.0."]}, "run_times": {"this_property": ["r²SCAN single point with band energies, 5 runs (20 atoms, 210 k-points, spin-polarised): from 35 s (bands at 60 k-points) to 2.1 min (bands at 320 k-points) on 16 vCPUs, summing to 6.8 min.", "BoltzTraP2, band interpolation and Boltzmann transport, 3 runs (20 atoms): from 4 s (28 bands, 60 irreducible k-points) to 6 s (30 bands, 368 irreducible k-points) on 4 vCPUs (AMD EPYC), summing to 15 s.", "Together these used 1.8 vCPU-hours."]}}